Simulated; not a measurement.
{"formula": "Zr6CoAu2", "space_group": "P-62m", "property": "optical response and colour of a metal", "method": {"name": "r²SCAN", "program": "dft", "known_error": "In our tests on 21 metals, its reflectance near 633 nm missed the measured one by 4 percentage points in the median, but by 19 to 28 in copper, TiN and AuAl₂, and in an earlier test by 38 in VN."}, "notes": ["The spectrum is that of independent particles, without local fields or spin–orbit coupling. The free electrons' damping isn't calculated, but taken as 0.1 eV. The transitions between bands are smeared by 0.1 eV, and their lifetimes, which would smooth peaks and dips, are left out.", "A reflectance is a flat surface's at normal incidence, and the colour is that of its mirror reflection in daylight. They and ε are means over polarisations. The film is free-standing and has that mean ε, and the sunlight is AM1.5G. The sphere is far smaller than the wavelength, and a value for a range is a mean over photon energy.", "r²SCAN puts the filled d bands of Au too high, so any transitions from them begin too low, in a true metal by some tenths of an eV.", "The lowest plasmon is taken as the first energy at which ε₁ rises through zero with an ε₂ under 2, or under 5 if that zero is sharp. The strongest peak of energy loss can lie far higher. Over 8 eV ε₁ often grazes zero, so the plasmon can be many eV wide, and another zero could have counted. Its energy hasn't been tested against measurement.", "The remaining notes are on the crystal's structure and ground state.", "r²SCAN puts the magnetic metals Cr, Fe and Co too low in energy beside many of their compounds, so one that has been made can seem unstable, most of all where that element is among its competing phases."], "values": {"unscreened_plasma_energy_of_free_electrons_eV": 3.16, "least_unscreened_plasma_energy_over_polarisations_eV": 2.38, "polarisation_of_plasmon_and_onset": "along c", "lowest_plasmon_eV": 14.93, "interband_onset_eV": null, "reflectance_percent": {"450 nm": 53, "550 nm": 56, "633 nm": 60, "650 nm": 60}, "permittivity_at_633_nm": {"ε1": -6.1, "ε2": 21}, "interband_ε2": {"0.5 eV": 96, "0.75 eV": 69, "1 eV": 39, "1.25 eV": 29, "1.5 eV": 28, "2 eV": 19, "3 eV": 15, "5 eV": 8.2}, "plasmonic_quality_−ε1/ε2_at_633_nm": 0.29, "colour_CIELAB": {"L*": 80, "a*": 0, "b*": 3, "C*": 3}, "sunlight_absorbed_by_an_opaque_piece_percent": 39, "daylight_through_a_10_nm_film_percent": 24, "width_of_hyperbolic_range_eV": 0.0, "absorption_of_a_small_sphere_in_water_um2_per_um3": {"400 to 700 nm": 15, "700 to 1350 nm": 4.9}, "mean_interband_ε2_from_800_to_2500_nm": 49}, "structure": {"cell": {"a": 7.88, "c": 3.382}, "sites": [["Zr", "3f", 0.4015, 0, 0], ["Zr", "3g", 0.7599, 0, 0.5], ["Co", "1a", 0, 0, 0], ["Au", "2d", "1/3", "2/3", 0.5]], "relaxed_in": "r²SCAN", "starting_structure": "a calculated one from the Alexandria database"}, "ground_state": {"method": "r²SCAN", "program": "dft", "energy_above_hull_meV_per_atom": 49, "magnetic_order": "none"}, "notes_on_the_results": {"notes": ["The free electrons' plasma energy is 3.16 eV (2.4 across c and 4.3 along c). The plasmon is given for light polarised along c, where the crystal conducts best. That polarisation's ε₁ first rises through zero at 2.64 eV, but with an ε₂ of 13 that is too damped to count as a plasmon. The lowest zero that is sharp, or has little loss, is the plasmon at 14.93 eV.", "For light polarised along c, the ε₂ of the transitions between bands is already over 1 at 0.3 eV, the lowest energy that is looked at, so no onset is given. A clear window, in which it stays under 1 just above the plasmon, is looked for only where the plasmon lies under 5 eV.", "At 633 nm, by axis, ε is −0.97 + 19i across c and −17 + 25i along c. Depending on the polarisation, it reflects 54% across c and 71% along c, a contrast of 17 points.", "The absorption of a small sphere of it in water has no strong, clear peak between 0.5 and 5 eV, but rises to 56 μm² per μm³ by 5 eV. The sphere's plasmon needs ε₁ near −3.5 and a small ε₂.", "From 2.05 eV to 2.37 eV, ε₁ is negative for one polarisation and positive for another, and that is the widest of several such stretches. But to count as hyperbolic it has to be larger in size than ε₂ in both, and no such range is 0.05 eV wide. Within that stretch it comes nearest at 2.20 eV, where ε is 4.4 + 19i across c and −11 + 15i along c."]}, "run_times": {"this_property": ["r²SCAN single point with independent-particle optics (9 atoms, 468 k-points, 154 bands, k·p interpolation between the k-points): 1.7 min on 4 vCPUs (AMD EPYC)."]}}